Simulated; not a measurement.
{"formula": "CdIn2TiO6", "space_group": "R3", "property": "electric field gradients and quadrupole couplings", "method": {"name": "r²SCAN", "program": "dft", "known_error": "In our tests on 74 crystals, 83 quadrupole couplings of various elements lay typically 10% from the measured ones, and within 25% four times in five, though small ones can be far off."}, "notes": ["The gradients are for atoms at rest. Vzz is the tensor's principal value of largest size. A coupling is the size of eQVzz/h, for the isotope's tabulated quadrupole moment Q (Stone, IAEA, INDC(NDS)-0833, 2021). A site's number counts its element's sites in the structure's order.", "Spin–orbit coupling is left out, which can move the gradients at and beside In. In our tests it moved some heavy elements' by next to nothing, and Bi's in Bi₂Se₃ by over half.", "The remaining notes are on the crystal's structure and ground state.", "The gap in r²SCAN is typically 20 to 30% too narrow, by our tests."], "values": {"sites": {"Cd": {"Vzz_1e21_V_per_m2": 9.85, "asymmetry": 0.0}, "In1": {"Vzz_1e21_V_per_m2": 7.73, "asymmetry": 0.0, "Vzz_axis": "along c", "isotope": "115In", "quadrupole_coupling_size_MHz": 144, "highest_NQR_line_MHz": 24.0}, "In2": {"Vzz_1e21_V_per_m2": 0.162, "asymmetry": 0.0, "Vzz_axis": "along c", "isotope": "115In", "quadrupole_coupling_size_MHz": 3.03, "highest_NQR_line_MHz": 0.505}, "Ti": {"Vzz_1e21_V_per_m2": 2.18, "asymmetry": 0.0, "isotope": "49Ti", "quadrupole_coupling_size_MHz": 13.0, "highest_NQR_line_MHz": 2.79}, "O1": {"Vzz_1e21_V_per_m2": 3.67, "asymmetry": 0.74, "isotope": "17O", "quadrupole_coupling_size_MHz": 2.27, "highest_NQR_line_MHz": 0.627}, "O2": {"Vzz_1e21_V_per_m2": -3.75, "asymmetry": 0.51, "isotope": "17O", "quadrupole_coupling_size_MHz": 2.32, "highest_NQR_line_MHz": 0.666}}}, "structure": {"cell": {"a": 5.431, "c": 14.451}, "sites": [["Cd", "3a", 0, 0, 0], ["In", "3a", 0, 0, 0.2214], ["In", "3a", 0, 0, 0.7255], ["Ti", "3a", 0, 0, 0.5148], ["O", "9b", 0.0284, 0.3389, 0.1233], ["O", "9b", 0.0641, 0.6827, 0.28]], "relaxed_in": "r²SCAN", "starting_structure": "a calculated one from the Alexandria database"}, "ground_state": {"method": "r²SCAN", "program": "dft", "energy_above_hull_meV_per_atom": 54, "magnetic_order": "none"}, "notes_on_the_results": {"notes": ["By Löwdin's projections, In1's p orbital along the axis of Vzz holds 0.40 electrons, and the two across it 0.42 each on average; In2's p orbital along the axis of Vzz holds 0.40 electrons, and the two across it 0.42 each on average. These counts move charge from anions to cations, so they compare only between sites with like neighbours, and to about 0.03 electron. In our tests an imbalance of under 0.2 electron followed the gradient poorly."]}, "run_times": {"this_property": ["r²SCAN single point with electric field gradients (10 atoms, 7×7×7 k-mesh): 8 s on 4 vCPUs (AMD EPYC).", "r²SCAN single point (10 atoms, 7×7×7 k-mesh): 9 s on 4 vCPUs (AMD EPYC).", "Together these used 68 vCPU-seconds."]}}